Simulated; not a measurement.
{"material": "amorphous ZrO₂", "defect": "P in place of O", "method": "These results are calculated by density functional theory, in the hybrid HSE06 unless a key names another functional. The film is modelled by 6 periodic cells, with no surface, which were chosen from 12 for a low energy and a wide gap. First the learned potential PET-MAD-S 1.6 quenched them from the melt at about 70 K/ps, with springs to keep hot anions from pairing. r²SCAN then aged each by keeping whichever of over 100 local disturbances lowered it, and r²SCAN+rVV10 relaxed it to zero stress. Plain r²SCAN then relaxed its atoms once more. Each site is a random O atom of a cell. The film only relaxes about the defect, and isn't melted or annealed with it, so an impurity that was there during growth may be bonded otherwise. Our plane-wave PAW DFT code relaxed each charge at fixed volume and spin, first in r²SCAN (500 eV) from distorted starts and from the neighbouring charges' structures, and then in HSE06 (450 eV) from the best of those, at Γ. Spin–orbit coupling and zero-point motion are left out. Charged cells have Kumagai and Oba's correction, and vertical levels that of Gake et al., both in our own code, with the film's dielectric constants from perturbation theory in r²SCAN, at Γ in one to three of its cells.", "known_error": "In our tests, mostly on vacancies, H and main-group guests in oxides and nitrides, a site's thermodynamic level in HSE06 moved by 0.05 eV in VASP at the same structures (root mean square), by 0.2 in a cell four times as large, and by 0.2 with 60% more starts, which moved a mean of six sites by 0.1. Most hardly moved, and a few by 1 eV or more. Those starts moved HSE06's vertical levels by 0.4 eV, and formation energies in both HSE06 and r²SCAN by 0.2, apart from two sites in Si₃N₄. Where we compared them, HSE06's gaps of such cells lay from about 1.5 eV under measured ones (SiO₂ and AlN) to about 1 over (Nb₂O₅), so whether a level near an edge is in a real film's gap isn't settled.", "check_against_measurements": "In HSE06, eleven vertical levels in amorphous oxides were 0.9 eV from measured absorption, photoemission and detrapping energies (root mean square), which misses our bar of 0.6, though an absorption also has the attraction that these leave out. The error in a change was 1.2 eV, against 2.1 for predicting none. HSE06's thermodynamic levels in two silicate glasses failed against redox potentials in melts: under 80% of pairs were in order, and changes were worse than predicting none. A melt compensates each charge and these cells don't, and the errors follow the defect's charge, by about 1 eV for each unit.", "definitions": "A level is the Fermi level at which two relaxed charges are equal in energy, whatever barrier lies between them. A vertical level keeps the atoms of its first charge, and has no attraction between electron and hole. Each method's edges are its own highest filled and lowest empty levels of the same cell with nothing added. They can be tail states, and they and the film's own traps can lie on the miscoordinated atoms that a fast quench leaves. U is the level at which a charge gains an electron less that at which it loses one. It is given only at sites where every carrier is on or beside the defect, so its mean needn't be the difference of the mean levels. A carrier counts as spread if under about half of it lies in a sphere of 15 atoms' volume. So small a cell can't hold a shallow, hydrogen-like state. A state with no unpaired electron is spin-restricted. Each method has its own state of each charge, which is the lowest that it found, except that one with a spread carrier has to be 0.7 eV lower to count, and one with a carrier trapped elsewhere 0.5 eV. Charges that weren't tried can be lower, as the film itself can trap further carriers. A bond is any contact within 0.45 Å of the covalent radii's sum that no third atom bridges at over 80°. Formation energies have the Fermi level at the method's own valence edge, and exchange atoms with black P and O₂ molecules. They leave out what the glass itself gained, where undoing the defect shows a gain. An atom's spin or share is that in its Voronoi cell.", "charges_tried": ["+1", "0", "−1"], "site": "6 of 6", "place_angstrom": [10.77, 2.22, 9.39], "bonds_of_the_O_that_was_there_in_r2scan": "Zr at 2.14, Zr at 2.16, Zr at 2.31, Zr at 2.31 Å", "the_host_cells_atoms_by_number_of_bonds_in_r2scan": {"O": {"2": 3, "3": 46, "4": 23}, "Zr": {"5": 1, "6": 15, "7": 19, "8": 1}}, "structure_before_relaxing_made_from_the_r2scan_host": {"lattice_angstrom": [[10.994, 0.081, 0.074], [0.081, 10.905, 0.126], [0.074, 0.126, 11.398]], "positions_angstrom": {"O1": [4.86, 6.27, 2.72], "O2": [1.33, 9.78, 9.16], "O3": [1.56, 4.63, 2.19], "O4": [8.63, 9.08, 5.44], "O5": [1.15, 8.59, 0.86], "O6": [3.17, 3.55, 7.18], "O7": [1.29, 1.63, 1.76], "O8": [3.25, 0.79, 4.55], "O9": [8.78, 1.88, 11.35], "O10": [1.94, 6.89, 8.3], "O11": [4.23, 0.2, 7.14], "O12": [4.74, 4.0, 4.58], "O13": [1.36, 8.25, 5.72], "O14": [10.68, 7.02, 3.38], "O15": [9.12, 9.49, 0.29], "O16": [6.85, 5.17, 5.95], "O17": [9.93, 2.84, 2.06], "O18": [4.96, 5.86, 8.53], "O19": [7.55, 9.6, 9.31], "O20": [2.74, 5.62, 5.71], "O21": [7.05, 10.8, 6.62], "O22": [7.15, 7.21, 10.56], "O23": [6.08, 8.7, 4.34], "O24": [2.41, 1.27, 8.63], "O25": [8.53, 10.79, 3.04], "O26": [8.61, 3.41, 7.22], "O27": [5.68, 0.13, 3.44], "O28": [7.58, 5.42, 1.07], "O29": [0.25, 1.06, 4.26], "O30": [7.29, 3.99, 10.38], "O31": [9.87, 10.48, 9.27], "O32": [3.7, 9.11, 5.3], "O33": [3.99, 8.4, 8.26], "O34": [10.1, 6.32, 1.08], "O35": [4.88, 6.81, 5.82], "O36": [9.74, 4.17, 11.08], "O37": [2.22, 6.03, 0.09], "O38": [5.79, 3.35, 7.77], "O39": [5.4, 1.76, 5.48], "O40": [8.26, 4.4, 3.23], "O41": [3.13, 10.69, 11.05], "O42": [10.56, 3.95, 4.82], "O43": [4.65, 7.76, 10.76], "O44": [3.84, 3.52, 2.21], "O45": [0.65, 4.57, 8.17], "O46": [1.56, 3.14, 10.99], "O47": [7.77, 1.54, 8.84], "O48": [0.28, 0.12, 0.01], "O49": [0.97, 2.34, 6.91], "O50": [8.19, 2.13, 5.07], "O51": [9.76, 0.25, 6.69], "O52": [10.43, 7.45, 10.1], "O53": [6.68, 10.76, 0.66], "O54": [9.17, 5.47, 8.89], "O55": [4.88, 5.27, 11.4], "O56": [10.93, 6.08, 6.26], "O57": [7.51, 7.74, 2.2], "O58": [3.2, 4.48, 9.71], "O59": [2.13, 3.36, 4.54], "O60": [9.99, 8.19, 7.39], "O61": [2.49, 6.91, 3.2], "O62": [8.65, 6.5, 4.8], "O63": [4.62, 2.54, 10.69], "O64": [10.85, 9.64, 4.29], "O65": [2.59, 9.57, 2.97], "O66": [6.43, 2.47, 2.07], "O67": [5.2, 10.3, 9.78], "O68": [3.85, 0.82, 1.68], "O69": [1.78, 10.8, 6.7], "O70": [5.13, 8.7, 1.71], "O71": [6.96, 8.06, 7.41], "Zr72": [1.81, 3.17, 8.94], "Zr73": [4.86, 4.76, 6.45], "Zr74": [8.81, 6.31, 2.68], "Zr75": [0.59, 2.77, 3.28], "Zr76": [10.78, 2.15, 0.3], "Zr77": [8.27, 11.0, 10.63], "Zr78": [2.06, 10.68, 1.35], "Zr79": [8.59, 9.63, 7.56], "Zr80": [4.85, 0.69, 11.36], "Zr81": [5.99, 8.37, 9.26], "Zr82": [1.09, 4.3, 6.12], "Zr83": [8.92, 3.3, 9.26], "Zr84": [1.01, 6.73, 1.73], "Zr85": [5.31, 10.55, 5.5], "Zr86": [2.97, 1.64, 6.38], "Zr87": [1.74, 10.13, 4.79], "Zr88": [10.83, 6.56, 8.28], "Zr89": [9.38, 0.24, 4.6], "Zr90": [4.16, 8.17, 3.35], "Zr91": [8.58, 4.17, 5.24], "Zr92": [4.9, 2.08, 3.3], "Zr93": [6.91, 7.29, 5.61], "Zr94": [7.09, 1.93, 6.89], "Zr95": [8.93, 6.11, 10.81], "Zr96": [6.99, 9.75, 2.47], "Zr97": [0.28, 0.51, 7.99], "Zr98": [10.95, 9.33, 10.79], "Zr99": [10.35, 7.87, 5.25], "Zr100": [8.01, 3.36, 1.32], "Zr101": [3.33, 10.3, 8.94], "Zr102": [2.94, 4.11, 0.49], "Zr103": [3.01, 7.53, 6.56], "Zr104": [3.26, 4.99, 3.58], "Zr105": [5.44, 4.09, 9.67], "Zr106": [3.37, 6.56, 9.74], "Zr107": [5.81, 6.78, 0.9], "P108": [10.77, 2.22, 9.39]}}, "gap_in_hse06_ev": 5.24, "gap_in_r2scan_ev": 4.07, "levels": [{"charges": "+1/0", "above_valence_edge_in_hse06_ev": 3.4, "below_conduction_edge_in_hse06_ev": 1.84, "above_valence_edge_in_r2scan_ev": 2.55}, {"charges": "0/−1", "above_valence_edge_in_hse06_ev": 2.58, "below_conduction_edge_in_hse06_ev": 2.66, "above_valence_edge_in_r2scan_ev": 1.89}, {"charges": "+1/−1", "above_valence_edge_in_hse06_ev": 2.99, "below_conduction_edge_in_hse06_ev": 2.25, "above_valence_edge_in_r2scan_ev": 2.22}], "vertical_levels": [{"from_charge": "+1", "to_charge": "0", "above_valence_edge_in_hse06_ev": 4.99, "below_conduction_edge_in_hse06_ev": 0.25}, {"from_charge": "0", "to_charge": "+1", "above_valence_edge_in_hse06_ev": 1.12, "below_conduction_edge_in_hse06_ev": 4.12}, {"from_charge": "0", "to_charge": "−1", "above_valence_edge_in_hse06_ev": 3.6, "below_conduction_edge_in_hse06_ev": 1.64}, {"from_charge": "−1", "to_charge": "0", "above_valence_edge_in_hse06_ev": 1.55, "below_conduction_edge_in_hse06_ev": 3.69}], "u_by_charge_in_hse06_ev": {"0": -0.82}, "states_in_hse06": [{"charge": "+1", "unpaired_electrons": 0, "carriers": "on or beside the defect", "lowest_of_the_charges_tried_at_fermi_levels": "below 2.99 eV", "formation_energy_in_r2scan_ev": 5.51, "correction_included_in_hse06_ev": 0.17, "bonds_of_the_added_P": "O at 1.72, Zr at 2.50, Zr at 2.53, Zr at 2.57, Zr at 2.76 Å", "new_bonds_between_anions": ["O45–P108 at 1.72 Å"], "other_minima": [{"uncorrected_energy_over_this_in_hse06_ev": 0.11, "unpaired_electrons": 0}], "unpaired_electrons_tried_in_either_method": [0, 2], "starts": {"HSE06": 2, "r²SCAN": 12}, "largest_force_ev_per_angstrom": 0.008, "relaxed_positions_of_atoms_that_moved_over_0.15_angstrom": {"O3": [1.57, 4.84, 2.17], "O5": [1.09, 8.76, 0.88], "O9": [8.85, 1.92, 11.15], "O10": [1.9, 6.72, 8.25], "O11": [4.33, 0.04, 7.08], "O24": [2.51, 1.15, 8.48], "O26": [8.43, 3.46, 7.26], "O30": [7.0, 3.85, 10.65], "O34": [10.1, 6.46, 1.15], "O36": [9.5, 4.27, 11.23], "O37": [2.19, 6.28, 0.12], "O45": [0.65, 4.07, 8.33], "O46": [1.65, 3.22, 11.1], "O47": [7.6, 1.51, 8.82], "O48": [0.34, 0.28, -0.14], "O49": [1.11, 2.14, 6.57], "O51": [9.84, 0.09, 6.62], "O56": [10.98, 5.92, 6.39], "O58": [3.19, 4.69, 9.79], "O59": [2.07, 3.45, 4.42], "O63": [4.31, 2.47, 10.23], "O68": [3.87, 0.92, 1.51], "O69": [1.93, 10.63, 6.64], "Zr72": [2.34, 2.98, 9.17], "Zr75": [0.5, 2.67, 3.35], "Zr80": [4.84, 0.73, 11.19], "Zr82": [1.18, 4.14, 6.14], "Zr83": [8.46, 3.37, 9.35], "Zr84": [1.01, 6.9, 1.79], "Zr86": [3.11, 1.54, 6.35], "Zr89": [9.35, 0.09, 4.59], "Zr95": [8.98, 6.24, 10.91], "Zr97": [0.4, 0.39, 7.78], "Zr102": [2.85, 4.36, 0.59], "Zr105": [5.31, 4.22, 9.7], "Zr106": [3.33, 6.71, 9.75], "P108": [10.84, 2.73, 8.96]}}, {"charge": "0", "unpaired_electrons": 1, "carriers": "on or beside the defect", "formation_energy_in_r2scan_ev": 8.07, "bonds_of_the_added_P": "Zr at 2.45, Zr at 2.46, Zr at 2.60, Zr at 2.61 Å", "atoms_with_most_spin": [{"atom": "P108", "spin": 0.62}], "unpaired_electrons_tried_in_either_method": [1], "starts": {"HSE06": 2, "r²SCAN": 12}, "largest_force_ev_per_angstrom": 0.011, "relaxed_positions_of_atoms_that_moved_over_0.15_angstrom": {"O4": [8.57, 8.87, 5.49], "O6": [3.3, 3.48, 7.24], "O9": [8.73, 1.83, 11.52], "O26": [8.47, 3.46, 7.16], "O30": [6.99, 3.85, 10.57], "O36": [9.46, 4.23, 11.09], "O38": [5.92, 3.43, 7.83], "O49": [1.1, 2.27, 6.82], "O51": [9.77, 0.08, 6.61], "O63": [4.41, 2.44, 10.5], "O69": [1.92, 10.7, 6.61], "Zr72": [1.97, 3.09, 8.96], "Zr83": [8.45, 3.52, 9.21], "Zr97": [0.36, 0.24, 7.79], "Zr102": [2.82, 4.2, 0.53], "Zr105": [5.24, 4.07, 9.67], "P108": [10.55, 2.23, 9.16]}}, {"charge": "−1", "unpaired_electrons": 0, "lowest_of_the_charges_tried_at_fermi_levels": "above 2.99 eV", "formation_energy_in_r2scan_ev": 9.96, "correction_included_in_hse06_ev": -0.02, "bonds_of_the_added_P": "Zr at 2.43, Zr at 2.43, Zr at 2.51, Zr at 2.58, Zr at 3.01 Å", "unpaired_electrons_tried_in_either_method": [0], "starts": {"HSE06": 1, "r²SCAN": 9}, "largest_force_ev_per_angstrom": 0.025, "relaxed_positions_of_atoms_that_moved_over_0.15_angstrom": {"O4": [8.57, 8.9, 5.48], "O9": [8.69, 1.81, 11.73], "O17": [9.96, 3.0, 2.12], "O26": [8.45, 3.46, 7.15], "O30": [7.03, 3.92, 10.47], "O31": [9.88, 10.26, 9.15], "O36": [9.46, 4.23, 11.11], "O47": [7.57, 1.59, 8.84], "O51": [9.73, 0.11, 6.62], "O63": [4.47, 2.49, 10.63], "O69": [1.92, 10.71, 6.68], "Zr76": [10.72, 2.1, 0.43], "Zr77": [8.43, 11.16, 10.53], "Zr83": [8.55, 3.55, 9.18], "Zr97": [0.31, 0.24, 7.81], "Zr105": [5.25, 4.05, 9.64], "P108": [10.49, 2.09, 9.34]}}]}